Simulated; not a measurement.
{"step": "TiCl* → Ti* + Cl*", "face": "C54-TiSi₂(131)", "about": "Part of a network of reactions for the thermal atomic layer deposition of TiSi2 on itself. The slab was cut from the crystal at rev-vdW-DF2's lattice (a = 4.805, b = 8.267, c = 8.541 Å), and is 7.5 Å thick, with its lowest 50% of atoms held and Si and Ti outermost. In rev-vdW-DF2 its surface energy is 10% above that of the lowest face that was tried, (111), at chemical potentials midway between those of the film's equilibria with its two neighbouring solids. In rev-vdW-DF2's tests of this slab with Cl, CO and an adatom, a finer k-mesh than the energies' moved an energy of adsorption by up to 0.01 eV (0.8%), a wider cell (where the site was the same) by 0.008 eV (0.5%), and more held layers by 0.01 eV (0.7%), where the percentages are of those energies' mean size. By rev-vdW-DF2's static energies this ending would take up more Si even at the film's Si-poor limit, so a lone fragment here binds to a face that would probably be partly covered. The film is taken to be this form of the crystal, though it may grow in another, or be amorphous.", "method": "Plane-wave PAW DFT in our DFT code. rev-vdW-DF2 made the structures and vibrations, from starts that learned potentials proposed, and r²SCAN+rVV10, optB88-vdW and RPBE are single points on those structures. optB88-vdW is close kin to rev-vdW-DF2, so their agreement shows little, and RPBE has no dispersion, so it binds large fragments too weakly. A star marks what is adsorbed. Each fragment is alone in its cell on a clean face, where a film that grows is crowded and rough. Energies are electronic, with no zero-point energy unless they say so. The slab is Ti24Si48, with its lowest 36 atoms held, in a cell of 1.11 nm² by 22.5 Å, with a dipole correction. Its k-mesh is 2×2 shifted for structures and 3×3 shifted for energies, which are extrapolated from a Gaussian smearing of 0.2 eV. Each energy had a search for lower electronic states. rev-vdW-DF2's also tested for a magnet, and the other methods have spin only where it found one. Wavenumbers are with the slab held still, so by the reduced mass the stretch of a bond to one of its atoms is too low, by up to about half where that atom is much the lighter. Reactants and products are each at their lowest found, and apart, from runs that aren't among those timed here. Atoms count as bonded within 1.22 times the sum of their covalent radii plus 0.1 Å, and hollows of different stacking aren't told apart.", "search": "The learned potential PET-MAD began 18 scans and 40 guesses with the bonds half made, and refined the lowest, which it also tried at 24 other places. Another learned potential climbed from 32 copies of the lowest tops. DFT tried 2 of the lowest paths, and a lower one may exist. Moves between sites and conformers are taken to be faster than the step. One calculator jumped between all these structures, which is the likely cause of any warning on its trajectory's energy.", "known_errors": ["Against 15 barriers of small molecules on Ru, Rh, Ir and NiAl, derived from measurements (three are those of functionals that match molecular beams, one of them RPBE), the mean absolute error was 0.41 eV (46% of the mean size) in rev-vdW-DF2, 0.50 (55%) in r²SCAN+rVV10, 0.35 (39%) in optB88-vdW and 0.16 (18%) in RPBE. On average rev-vdW-DF2 put the 7 from the gas 0.56 eV (77%) too low, the 5 splittings on the surface 0.29 eV (31%) too low and the 3 recombinations 0.28 eV (22%) too high. In rev-vdW-DF2, 29 differences between them of over 0.2 eV (0.87 on average) were 58% off, and 86% had the right sign. So rev-vdW-DF2 missed our pass mark (0.2 eV and 25%, with differences under 50% off and 85% right in sign). RPBE met it. Trends between faces are barely tested. No measured case had a halogen, a precursor or a large ligand, or was on Mo or a silicide.", "In all 26 whole reactions that were checked against tabulated enthalpies (of metal halides, carbonyls and RuO₄), all four methods put the way from the gaseous precursor to the film too far uphill, by a mean 1.6 to 1.9 eV a molecule (47% to 57% of the mean size). Their spread doesn't show this error, and how it's shared among the steps is unknown.", "A random 162 steps were searched again on PET-MAD alone, about three times as hard and from another seed. In rev-vdW-DF2 its top was over 0.1 eV lower (about 14% of a typical barrier) in 24, and that much higher in 11. Only 10 of the lower ones were converged saddles that lead to the products, and those were at most 0.5 eV lower.", "As a test of the program alone, VASP made r²SCAN+rVV10 single points on the same structures for 1099 steps of smaller fragments without spin. Its barriers differed from our DFT code's by a mean 0.004 eV (0.6% of their mean size), and by at most 0.03."], "outcome": "The top is a saddle that was converged on DFT's forces, with a negative curvature along its mode. DFT relaxations from its two sides gave the structures before and after it. Those could stop at 0.05 eV/Å, so either may be a shelf and no true minimum.", "top_above_the_reactants_eV": {"rev-vdW-DF2": 0.82, "r²SCAN+rVV10": 0.88, "optB88-vdW": 0.81, "RPBE": 0.87, "range": "0.07 eV, 8% of their mean size (0.07 eV without RPBE)"}, "reaction_energy_eV": {"rev-vdW-DF2": 0.63, "r²SCAN+rVV10": 0.68, "optB88-vdW": 0.6, "RPBE": 0.62, "range": "0.08 eV, 13% of their mean size (0.08 eV without RPBE)", "signs": "agree"}, "rates": {"about": "By transition-state theory, at kT/h over the highest in free energy of the top and the two sides, with no tunnelling, diffusion or count of equivalent paths. Where two fragments meet, a constant is per site, and is to be multiplied by both coverages. The adsorbate's atoms vibrate harmonically on a rigid slab, with imaginary modes and those under 50 cm⁻¹ raised to that, which understates the entropy of what is loosely bound.", "°C": [200, 300, 400], "forward": {"rev-vdW-DF2_zero_point_change_to_the_top_eV": -0.01, "rev-vdW-DF2_prefactor_over_the_top_at_300_°C_per_s": "2.1e+12", "log10_rate_constant_per_s": {"rev-vdW-DF2": [3.6, 5.2, 6.2], "r²SCAN+rVV10": [3.0, 4.7, 5.8], "optB88-vdW": [3.7, 5.2, 6.3], "RPBE": [3.2, 4.8, 5.9], "range": [0.7, 0.5, 0.5], "range_without_RPBE": [0.7, 0.5, 0.5]}}, "backward": {"rev-vdW-DF2_zero_point_change_to_the_top_eV": 0.0, "rev-vdW-DF2_prefactor_over_the_top_at_300_°C_per_s": "1.3e+12", "log10_rate_constant_per_s": {"rev-vdW-DF2": [10.1, 10.5, 10.7], "r²SCAN+rVV10": [10.1, 10.4, 10.7], "optB88-vdW": [10.0, 10.3, 10.6], "RPBE": [9.6, 10.0, 10.3], "range": [0.5, 0.5, 0.4], "range_without_RPBE": [0.1, 0.2, 0.1]}}}, "in_rev-vdW-DF2": {"apart": {"TiCl*": "Ti to 4 Si and 2 Ti; Cl to 1 Ti", "Ti*": "Ti to 4 Si and 1 Ti", "Cl*": "Cl to 1 Ti"}, "along_the_path": {"before": {"eV_against_the_top_on_the_structures_mesh": -0.83, "parting_Ti1–Cl2_Å": 2.42, "bonded": "Ti to 4 Si and 2 Ti; Cl to 1 Ti"}, "top": {"eV_against_the_top_on_the_structures_mesh": 0.0, "parting_Ti1–Cl2_Å": 5.0, "bonded": "Ti to 4 Si and 2 Ti; Cl to 1 Ti"}, "after": {"eV_against_the_top_on_the_structures_mesh": -0.01, "parting_Ti1–Cl2_Å": 4.75, "bonded": "Ti to 4 Si and 2 Ti; Cl to 2 Ti"}}, "at_the_top": {"bonds_to_the_slab_Å": {"Ti1–Si(s)": [2.38, 2.42, 2.5, 3.03], "Ti1–Ti(s)": [2.76, 3.39], "Cl2–Ti(s)": [2.32]}, "bader_charge_e": 0.29, "bader_charges_e": {"Ti1": 0.94, "Cl2": -0.65}, "work_function_eV": {"clean": 4.38, "with_it": 4.29}, "d_band_centre_of_the_bonded_atoms_when_clean_eV": 1.16, "largest_move_of_a_slab_atom_Å": 0.39, "wavenumbers_cm-1": "29i 88 159 213 255 263", "structure_Å": "Ti1 0.00 0.00 1.09; Cl2 0.66 4.87 2.03; Ti(s) 0.43 0.77 -2.18; Ti(s) -2.13 -0.01 -0.66; Si(s) 0.38 -1.37 -0.81; Si(s) 2.18 0.70 0.08; Si(s) -1.64 -2.39 0.22; Si(s) -0.80 2.04 0.06; Ti(s) 0.62 6.10 0.07"}}, "run_times": ["a search for a fragment's poses with the learned potential PET-MAD (74 atoms): 215 s on 16 vCPUs (Intel Xeon).", "a search for a step's saddles with the learned potential PET-MAD (74 atoms): 808 s on 16 vCPUs (AMD EPYC).", "rev-vdW-DF2 search for a saddle and its ends in our DFT code, with the learned potential PET-MAD choosing the steps, 2 runs (74 atoms): 307 to 486 s each on 16 vCPUs (AMD EPYC, Intel Xeon).", "rev-vdW-DF2 relaxation of a slab in our DFT code (72 atoms): 31 s on 16 vCPUs (AMD EPYC).", "rev-vdW-DF2 single point on a slab in our DFT code, with a search for lower electronic states, 3 runs (72 to 74 atoms): 17 to 306 s each on 16 vCPUs (AMD EPYC, Intel Xeon).", "r²SCAN+rVV10 single point on a slab in our DFT code, with a search for lower electronic states, 2 runs (72 to 74 atoms): 97 to 484 s each on 16 vCPUs (AMD EPYC, Intel Xeon).", "optB88-vdW single point on a slab in our DFT code, with a search for lower electronic states, 2 runs (72 to 74 atoms): 24 to 41 s each on 16 vCPUs (AMD EPYC).", "RPBE single point on a slab in our DFT code, with a search for lower electronic states, 2 runs (72 to 74 atoms): 26 to 38 s each on 16 vCPUs (AMD EPYC, Intel Xeon).", "searches for saddles and their ends with a learned potential, and not DFT (74 atoms): 11 s on one shared H100.", "rev-vdW-DF2 force constants of an adsorbate by finite differences in our DFT code (74 atoms): 152 s on 16 vCPUs (AMD EPYC)."]}